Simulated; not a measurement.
{"formula": "Sc2Pd2In", "space_group": "Immm", "property": "optical response and colour of a metal", "method": {"name": "r²SCAN", "program": "dft", "known_error": "In our tests on 21 metals, its reflectance near 633 nm missed the measured one by 4 percentage points in the median, but by 19 to 28 in copper, TiN and AuAl₂, and in an earlier test by 38 in VN."}, "notes": ["The spectrum is that of independent particles, without local fields or spin–orbit coupling. The free electrons' damping isn't calculated, but taken as 0.1 eV. The transitions between bands are smeared by 0.1 eV, and their lifetimes, which would smooth peaks and dips, are left out.", "A reflectance is a flat surface's at normal incidence, and the colour is that of its mirror reflection in daylight. They and ε are means over polarisations. The film is free-standing and has that mean ε, and the sunlight is AM1.5G. The sphere is far smaller than the wavelength, and a value for a range is a mean over photon energy.", "The lowest plasmon is taken as the first energy at which ε₁ rises through zero with an ε₂ under 2, or under 5 if that zero is sharp. The strongest peak of energy loss can lie far higher. Over 8 eV ε₁ often grazes zero, so the plasmon can be many eV wide, and another zero could have counted. Its energy hasn't been tested against measurement."], "caution": "The crystal's structure or ground state is in some doubt; see the notes after the results.", "values": {"unscreened_plasma_energy_of_free_electrons_eV": 4.04, "least_unscreened_plasma_energy_over_polarisations_eV": 2.23, "polarisation_of_plasmon_and_onset": "along c", "lowest_plasmon_eV": 11.71, "interband_onset_eV": null, "reflectance_percent": {"450 nm": 42, "550 nm": 45, "633 nm": 50, "650 nm": 51}, "permittivity_at_633_nm": {"ε1": -1.7, "ε2": 15}, "interband_ε2": {"0.5 eV": 41, "0.75 eV": 33, "1 eV": 24, "1.25 eV": 22, "1.5 eV": 20, "2 eV": 14, "3 eV": 12, "5 eV": 8.5}, "plasmonic_quality_−ε1/ε2_at_633_nm": 0.12, "colour_CIELAB": {"L*": 73, "a*": 3, "b*": 4, "C*": 5}, "sunlight_absorbed_by_an_opaque_piece_percent": 46, "daylight_through_a_10_nm_film_percent": 34, "width_of_hyperbolic_range_eV": 0.0, "absorption_of_a_small_sphere_in_water_um2_per_um3": {"400 to 700 nm": 18, "700 to 1350 nm": 7.2}, "mean_interband_ε2_from_800_to_2500_nm": 27}, "structure": {"cell": {"a": 4.537, "b": 5.646, "c": 7.539}, "sites": [["Sc", "4i", 0, 0, 0.2978], ["Pd", "4g", 0, 0.2707, 0], ["In", "2b", 0, 0.5, 0.5]], "relaxed_in": "r²SCAN", "starting_structure": "a calculated one from the Alexandria database"}, "ground_state": {"method": "r²SCAN", "program": "dft", "energy_above_hull_meV_per_atom": 75, "magnetic_order": "none"}, "notes_on_the_results": {"notes": ["The free electrons' plasma energy is 4.04 eV (4.7 along a, 2.2 along b and 4.7 along c). The plasmon is given for light polarised along c, where the crystal conducts best. That polarisation's ε₁ first rises through zero at 1.57 eV, but with an ε₂ of 16 that is too damped to count as a plasmon. The lowest zero that is sharp, or has little loss, is the plasmon at 11.71 eV.", "For light polarised along c, the ε₂ of the transitions between bands is already over 1 at 0.3 eV, the lowest energy that is looked at, so no onset is given. A clear window, in which it stays under 1 just above the plasmon, is looked for only where the plasmon lies under 5 eV.", "At 633 nm, by axis, ε is −0.19 + 9.1i along a, −2.2 + 18i along b and −2.6 + 16i along c. Depending on the polarisation, it reflects 41% along a, 55% along b and 54% along c, a contrast of 14 points.", "The absorption of a small sphere of it in water has no strong, clear peak between 0.5 and 5 eV, but rises to 65 μm² per μm³ by 5 eV. The sphere's plasmon needs ε₁ near −3.5 and a small ε₂.", "From 1.98 eV to 3.56 eV, ε₁ is negative for one polarisation and positive for another, and that is the widest of several such stretches. But to count as hyperbolic it has to be larger in size than ε₂ in both, and no such range is 0.05 eV wide. Within that stretch it comes nearest at 3.08 eV, where ε is 2.3 + 9.9i along a, −4.0 + 12i along b and 4.3 + 12i along c.", "The remaining notes are on the crystal's structure and ground state.", "The crystal lies 75 meV per atom above another structure of this formula, one built by analogy with a form of Lu₂Pd₂In, in space group P4/mbm."]}, "run_times": {"this_property": ["r²SCAN single point with independent-particle optics (5 atoms, 600 k-points, 85 bands, k·p interpolation between the k-points): 53 s on 4 vCPUs (Intel Xeon)."]}}